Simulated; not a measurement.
{"formula": "FeSnOS", "space_group": "P4/nmm", "property": "orbital make-up of the electronic states", "method": {"name": "r²SCAN, with Löwdin's projections of the states", "program": "our DFT code", "known_error": "In our tests on 61 crystals, our DFT code and VASP agreed within 0.05 eV on a centre and 1 point on a share nine times in ten, but another choice of orbitals often changes a share by 10 to 60% of itself, and typically moves a centre by 0.1 eV, or by 0.3 for an early metal's d and 0.7 for a metal's p."}, "notes": ["Our DFT code projects the states on free atoms' orbitals, made orthogonal by Löwdin's method, and our own script averages over energy, so counts and shares are approximate.", "A shell's centre is the mean energy of the middle 80% of its filled states, over all its element's atoms, and its marks are the means around their 10% and 90% points. Its count includes its share of the bonds, so a formally empty shell has one too.", "What a shell has below the lowest energy that is counted, as in the 2s bands of N, O and F, is left out, so its count can be short.", "Energies are from the Fermi level, and states are counted down to −12 eV, or −17 for Sn 5s. A shell may have gaps between its marks, so its centre is a mean and needn't be a level. Weight in a distant band can pull a mark far out, and the centre too.", "Densities of states are of both spins, and are converged to about 5%, except beside narrow peaks and in dips. Those at the Fermi level are averaged over about 0.1 eV, so beside a steep edge they take in its tail.", "The rest of the states lies in shells that aren't named, such as most elements' outer s, or in no orbital, as between the atoms. Most metals' empty p shells aren't projected on, so their neighbours' counts and shares take in part of that weight.", "These states are calculated without spin–orbit coupling, which would split Sn 5p.", "The remaining notes are on the crystal's structure and ground state.", "Without a U, r²SCAN can turn an insulating sulfide or selenide with moments into a metal, as r²SCAN did GaV₄S₈ in our tests, though most such metals had no gap in HSE06 either.", "r²SCAN can give a metal moments that are too large, or that the real one lacks, and can choose the wrong order."], "caution": "The crystal's structure or ground state is in some doubt; see the notes after the results.", "values": {"filled_shells": {"Fe 3d": {"electrons_per_atom": 6.2, "centre_eV": -4.05, "lower_mark_eV": -6.8, "upper_mark_eV": -1.0}, "Sn 5s": {"electrons_per_atom": 1.8, "centre_eV": -6.51, "lower_mark_eV": -10.0, "upper_mark_eV": -1.5}, "Sn 5p": {"electrons_per_atom": 1.5, "centre_eV": -4.14, "lower_mark_eV": -6.4, "upper_mark_eV": -1.4}, "O 2p": {"electrons_per_atom": 5.2, "centre_eV": -5.4, "lower_mark_eV": -7.6, "upper_mark_eV": -2.6}, "S 3p": {"electrons_per_atom": 4.6, "centre_eV": -4.15, "lower_mark_eV": -7.5, "upper_mark_eV": -1.9}}, "states_at_the_fermi_level_per_eV_per_atom": 0.24, "mean_states_per_eV_per_atom_in_ranges_from_the_fermi_level": {"−1.5 to 0 eV": 0.28, "−0.3 to 0 eV": 0.26, "0 to 0.3 eV": 0.2, "0 to 1.5 eV": 0.61}, "shares_at_the_fermi_level_percent": {"Fe 3d": 65, "S 3p": 12, "Sn 5s": 7, "Sn 5p": 7, "O 2p": 4, "the rest": 5}, "states_at_the_fermi_level_per_eV_per_atom_of_its_element": {"Fe 3d": 0.61, "Sn 5s": 0.069, "Sn 5p": 0.063, "O 2p": 0.04, "S 3p": 0.11}}, "structure": {"origin_choice": 2, "cell": {"a": 4.033, "c": 8.596}, "sites": [["Fe", "2c", 0.25, 0.25, 0.018], ["Sn", "2c", 0.25, 0.25, 0.6667], ["O", "2a", 0.75, 0.25, 0], ["S", "2c", 0.25, 0.25, 0.3537]], "relaxed_in": "r²SCAN", "starting_structure": "a calculated one from the Open Quantum Materials Database"}, "ground_state": {"method": "r²SCAN", "program": "our DFT code", "energy_above_hull_meV_per_atom": 189, "magnetic_order": "antiferromagnetic", "kind_of_order_is_decided_in_this_method": false}, "notes_on_the_results": {"notes": ["Within 1.5 eV of the Fermi level the density of states, per eV and atom and averaged over about 0.1 eV, is highest (1.15) at +1.35 eV. Within 1.5 eV of the Fermi level it is lowest (0.11) at +0.35 eV.", "The remaining notes are on the crystal's structure and ground state.", "The magnetic order is undecided, since the states that were compared may fill their orbitals differently.", "In its magnetic order, a distortion shifts atoms by up to 0.01 Å, which is averaged out in the structure that is given."]}, "run_times": {"this_property": ["Our DFT code, r²SCAN single point with density of states (32 atoms, 72 k-points, 576-point k-mesh for the density of states, spin-polarised): 5.9 min on 16 vCPUs (AMD EPYC)."]}}